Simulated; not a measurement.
{"formula": "BaAuInSn2", "space_group": "Imm2", "property": "orbital make-up of the electronic states", "method": {"name": "r²SCAN, with Löwdin's projections of the states", "program": "our DFT code", "known_error": "In our tests on 61 crystals, our DFT code and VASP agreed within 0.05 eV on a centre and 1 point on a share nine times in ten, but another choice of orbitals often changes a share by 10 to 60% of itself, and typically moves a centre by 0.1 eV, or by 0.3 for an early metal's d and 0.7 for a metal's p."}, "notes": ["Our DFT code projects the states on free atoms' orbitals, made orthogonal by Löwdin's method, and our own script averages over energy, so counts and shares are approximate.", "A shell's centre is the mean energy of the middle 80% of its filled states, over all its element's atoms, and its marks are the means around their 10% and 90% points. Its count includes its share of the bonds, so a formally empty shell has one too.", "Energies are from the Fermi level, and states are counted down to −12 eV, or −17 for Ba 5p, In 5s, In 5p, Sn 5s and Sn 5p. A shell may have gaps between its marks, so its centre is a mean and needn't be a level. Weight in a distant band can pull a mark far out, and the centre too.", "Densities of states are of both spins, and are converged to about 5%, except beside narrow peaks and in dips. Those at the Fermi level are averaged over about 0.1 eV, so beside a steep edge they take in its tail.", "The rest of the states lies in shells that aren't named, such as most elements' outer s, or in no orbital, as between the atoms. Most metals' empty p shells aren't projected on, so their neighbours' counts and shares take in part of that weight.", "The empty d shell of Ba is projected on for the shares, and not for the counts.", "The d shell of Ba is wide enough to take in part of the neighbours' states, so its weight at the Fermi level can be too high.", "These states are calculated without spin–orbit coupling, which would split Au 5d, Ba 5p, In 5p and Sn 5p."], "structure": {"cell": {"a": 4.902, "b": 5.038, "c": 11.487}, "sites": [["Ba", "2a", 0, 0, 0], ["Au", "2a", 0, 0, 0.3638], ["In", "2b", 0, 0.5, 0.2561], ["Sn", "2a", 0, 0, 0.6006], ["Sn", "2b", 0, 0.5, 0.7495]], "relaxed_in": "r²SCAN", "starting_structure": "a calculated one from the Alexandria database"}, "values": {"filled_shells": {"Ba 5p": {"electrons_per_atom": 6.0, "centre_eV": -14.16, "lower_mark_eV": -14.2, "upper_mark_eV": -13.9}, "Au 5d": {"electrons_per_atom": 9.6, "centre_eV": -5.06, "lower_mark_eV": -6.0, "upper_mark_eV": -3.9}, "In 5s": {"electrons_per_atom": 1.4, "centre_eV": -5.22, "lower_mark_eV": -8.7, "upper_mark_eV": -1.2}, "In 5p": {"electrons_per_atom": 2.2, "centre_eV": -3.21, "lower_mark_eV": -8.8, "upper_mark_eV": -0.6}, "Sn 5s": {"electrons_per_atom": 1.5, "centre_eV": -7.3, "lower_mark_eV": -9.7, "upper_mark_eV": -2.5}, "Sn 5p": {"electrons_per_atom": 2.9, "centre_eV": -2.95, "lower_mark_eV": -7.1, "upper_mark_eV": -0.7}}, "states_at_the_fermi_level_per_eV_per_atom": 0.32, "mean_states_per_eV_per_atom_in_ranges_from_the_fermi_level": {"−1.5 to 0 eV": 0.43, "−0.3 to 0 eV": 0.31, "0 to 0.3 eV": 0.34, "0 to 1.5 eV": 0.39}, "shares_at_the_fermi_level_percent": {"Sn 5p": 42, "In 5p": 20, "Ba 5d": 16, "Sn 5s": 6, "In 5s": 4, "Au 5d": 4, "the rest": 7}, "states_at_the_fermi_level_per_eV_per_atom_of_its_element": {"Ba 5d": 0.26, "Au 5d": 0.069, "In 5s": 0.07, "In 5p": 0.32, "Sn 5s": 0.049, "Sn 5p": 0.33}}, "ground_state": {"method": "r²SCAN", "program": "our DFT code", "energy_above_hull_meV_per_atom": 1, "magnetic_order": "none"}, "notes_on_the_results": {"notes": ["Within 1.5 eV of the Fermi level the density of states, per eV and atom and averaged over about 0.1 eV, is highest (0.73) at +1.45 eV. Within 1.5 eV of the Fermi level it is lowest (0.20) at +0.70 eV."]}, "run_times": {"this_property": ["Our DFT code, r²SCAN single point with density of states, 2 runs (5 atoms, 8×8×8 k-mesh, 15×15×15 k-mesh for the density of states): 34 s each on 16 vCPUs (AMD EPYC).", "Of these, the runs added for the analysis of the shells (methods run: r²SCAN) used 9.1 vCPU-minutes.", "Of these, the runs added for the analysis of the Fermi level (methods run: r²SCAN) used 9.1 vCPU-minutes.", "A calculation may also rest on runs that weren't added for it."]}}